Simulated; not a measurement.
{"formula": "La5AsS5", "space_group": "C2/m", "property": "plasma frequency and Fermi velocity", "method": {"name": "r²SCAN+rVV10", "program": "The DFT code and BoltzTraP2 26.3.1", "known_error": "In our tests on 28 metals, its plasma frequencies missed the measured ones by 13% in the median and were mostly too high, most of all in the magnets Fe and FeSn, at 1.7 and 2.6 times the measured."}, "notes": ["BoltzTraP2 interpolated the bands from 199 irreducible k-points. The sums over the Fermi surface are at 300 K, without spin–orbit coupling. The plasma frequency is Drude's, unscreened. All electrons are taken to have one mean free path λ, which isn't calculated. Correlations that make electrons heavier are left out."], "values": {"plasma_frequency_eV": 3.25, "rms_fermi_velocity_1e5_m_per_s": 5.94, "resistivity_times_mean_free_path_1e-16_ohm_m2": 28.5, "lowest_plasma_frequency_eV": 2.68, "highest_plasma_frequency_eV": 3.67, "resistivity_times_mean_free_path_along_best_axis_1e-16_ohm_m2": 23.1, "resistivity_times_mean_free_path_along_worst_axis_1e-16_ohm_m2": 38.0}, "structure": {"cell": {"a": 13.266, "b": 5.9, "c": 8.397, "beta": 108.39}, "sites": [["La", "2a", 0, 0, 0], ["La", "4i", 0.3341, 0, 0.6613], ["La", "4i", 0.339, 0, 0.1773], ["As", "2b", 0, 0.5, 0], ["S", "2d", 0, 0.5, 0.5], ["S", "4i", 0.1698, 0, 0.3306], ["S", "4i", 0.1739, 0, 0.8447]], "relaxed_in": "r²SCAN+rVV10", "starting_structure": "a calculated one from the Alexandria database"}, "ground_state": {"method": "r²SCAN+rVV10", "program": "dft", "energy_above_hull_meV_per_atom": 70, "magnetic_order": "none"}, "notes_on_the_results": {"notes": ["The plasma frequency is 3.67 eV along b, 3.32 at 15° from [101] and 2.68 at 11° from [10−1], with a root mean square of 3.25. On their own k-mesh, these sums have 0.33 states per eV and atom at the Fermi level.", "The resistivity times λ is 23.1 × 10⁻¹⁶ Ω m² along b, 28.2 at 10° from [101] and 38.0 at 16° from [10−1], with a harmonic mean of 28.5."]}, "run_times": {"this_property": ["r²SCAN+rVV10 single point with band energies, 3 runs (11 atoms, 180 k-points): from 18 s (bands at 199 k-points) to 31 s (bands at 320 k-points) on 16 vCPUs (AMD EPYC), summing to 68 s.", "BoltzTraP2, band interpolation and Boltzmann transport, 2 runs (11 atoms, 4 bands): 4 s (72 irreducible k-points) and 4 s (199 irreducible k-points) on 4 vCPUs (AMD EPYC).", "Together these used 19 vCPU-minutes."]}}